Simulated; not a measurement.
{"formula": "Ag3MnCl7", "space_group": "Cm", "property": "electric field gradients and quadrupole couplings", "method": {"name": "r²SCAN+U+rVV10 (U = 1.7 eV on Mn)", "program": "dft", "known_error": "In our tests on 74 crystals, none a known magnet or with a U, 83 quadrupole couplings lay typically 10% from the measured ones, but small ones can be far off, and in four salts with nearly degenerate d orbitals Fe's Mössbauer splittings were mostly 1.6 to 3 times too large."}, "notes": ["The gradients are for atoms at rest. Vzz is the tensor's principal value of largest size. A coupling is the size of eQVzz/h, for the isotope's tabulated quadrupole moment Q (Stone, IAEA, INDC(NDS)-0833, 2021). A site's number counts its element's sites in the structure's order.", "The gradients are those of the magnetic state, whose order, uneven filling of the orbitals or slight distortion can give a site a gradient or an asymmetry that the structure's symmetry forbids. Where it makes a site's atoms differ, the largest is given. An NQR line leaves out the hyperfine field of that order, which would split it.", "The remaining notes are on the crystal's structure and ground state.", "r²SCAN+U+rVV10 can choose the wrong magnetic order, or give one to a crystal that really has none."], "caution": "Some of these results are doubtful; see the notes after them.", "structure": {"cell": {"a": 11.899, "b": 7.206, "c": 7.649, "beta": 125.64}, "sites": [["Ag", "2a", 0, 0, 0], ["Ag", "4b", 0.0001, 0.2975, 0.4456], ["Mn", "2a", 0.5965, 0, -0.0368], ["Cl", "2a", 0.0905, 0, 0.3858], ["Cl", "2a", 0.4764, 0, 0.1412], ["Cl", "2a", 0.706, 0, 0.7467], ["Cl", "4b", -0.0568, 0.2683, 0.7258], ["Cl", "4b", 0.2415, 0.263, 0.1798]], "relaxed_in": "r²SCAN+U+rVV10 (U = 1.7 eV on Mn)", "starting_structure": "a calculated one from the Alexandria database"}, "values": {"sites": {"Ag1": {"Vzz_1e21_V_per_m2": -6.05, "asymmetry": 0.92}, "Ag2": {"Vzz_1e21_V_per_m2": -5.16, "asymmetry": 0.46}, "Mn": {"Vzz_1e21_V_per_m2": -0.64, "asymmetry": 0.68, "isotope": "55Mn", "quadrupole_coupling_size_MHz": 5.12, "highest_NQR_line_MHz": 1.43}, "Cl1": {"Vzz_1e21_V_per_m2": -9.0, "asymmetry": 0.45, "Vzz_axis": "at 79° to its shortest bond (to Ag)", "isotope": "35Cl", "quadrupole_coupling_size_MHz": 17.8, "highest_NQR_line_MHz": 9.18}, "Cl2": {"Vzz_1e21_V_per_m2": 16.9, "asymmetry": 0.33, "Vzz_axis": "at 21° to its shortest bond (to Mn)", "isotope": "35Cl", "quadrupole_coupling_size_MHz": 33.4, "highest_NQR_line_MHz": 17.0}, "Cl3": {"Vzz_1e21_V_per_m2": 10.4, "asymmetry": 0.34, "Vzz_axis": "at 34° to its shortest bond (to Ag)", "isotope": "35Cl", "quadrupole_coupling_size_MHz": 20.5, "highest_NQR_line_MHz": 10.4}, "Cl4": {"Vzz_1e21_V_per_m2": -12.0, "asymmetry": 0.47, "Vzz_axis": "at 83° to its shortest bond (to Mn)", "isotope": "35Cl", "quadrupole_coupling_size_MHz": 23.7, "highest_NQR_line_MHz": 12.3}, "Cl5": {"Vzz_1e21_V_per_m2": 17.4, "asymmetry": 0.59, "Vzz_axis": "at 14° to its shortest bond (to Mn)", "isotope": "35Cl", "quadrupole_coupling_size_MHz": 34.3, "highest_NQR_line_MHz": 18.1}}}, "ground_state": {"method": "r²SCAN+U+rVV10", "program": "dft", "energy_above_hull_meV_per_atom": 91, "magnetic_order": "ferromagnetic", "kind_of_order_is_decided_in_this_method": false}, "notes_on_the_results": {"notes": ["By Löwdin's projections, Cl2's p orbital along the axis of Vzz holds 1.69 electrons, and the two across it 1.93 each on average; Cl4's p orbital along the axis of Vzz holds 1.94 electrons, and the two across it 1.77 each on average; Cl5's p orbital along the axis of Vzz holds 1.65 electrons, and the two across it 1.91 each on average. These counts move charge from anions to cations, so they compare only between sites with like neighbours, and to about 0.03 electron. In our tests such counts followed large changes of a gradient, but not always those of about 10%.", "At Ag1, Ag2 and Mn, a coarser mesh of k-points may change the gradient by up to a quarter, or by 0.04 × 10²¹ V/m² where it is small.", "Where the asymmetry is near 1, Vzz's sign and axis say little.", "The remaining notes are on the crystal's structure and ground state.", "The crystal's relaxation moved far from the starting structure.", "The electrons with a U may settle in several states, and this is the lowest that a search found in this cell.", "The crystal comes out as a metal with its U, which suits insulators: a U favours moments, and an order of charges or orbitals that would open a gap can be missed."]}, "run_times": {"this_property": ["r²SCAN+U+rVV10 single point with electric field gradients, 2 runs (11 atoms, spin-polarised): 2.1 min (7×7×7 k-mesh) and 3.5 min (9×9×9 k-mesh) on 16 vCPUs (Intel Xeon).", "r²SCAN+U+rVV10 single point (11 atoms, 392 k-points, spin-polarised): 2.6 min on 16 vCPUs (Intel Xeon).", "Together these used 2.2 vCPU-hours."]}}